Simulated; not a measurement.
{"formula": "Y2Ni5Ge3", "space_group": "Cmc2_1", "property": "Bader charges", "method": {"name": "r²SCAN, with Bader's analysis of the density", "program": "our DFT code", "known_error": "In our tests on over 100 crystals, our DFT code's and VASP's mean charges of an element differed by 0.01 e in the median, and by about 0.3 e at most, in perchlorates, where our DFT code's match a calculation with all the electrons."}, "notes": ["Sites are numbered by element in the order of the structure's list, and are given only where an element's atoms differ by 0.05 e or more.", "A Bader charge is not an oxidation state: in a salt it's usually smaller, and in an alloy it also counts how the atoms share the space.", "Our own script averages the atoms' charges, and gives any maximum of the density on a bond between two like atoms of a non-metal or metalloid to those atoms.", "Electrons between the atoms, as in an electride, count as an atom's unless the density has a maximum there."], "structure": {"cell": {"a": 3.913, "b": 23.355, "c": 6.687}, "sites": [["Y", "4a", 0, 0.0218, 0], ["Y", "4a", 0, 0.342, 0.4624], ["Ni", "4a", 0, 0.1052, 0.6637], ["Ni", "4a", 0, 0.2123, 0.6699], ["Ni", "4a", 0, 0.213, 0.3004], ["Ni", "4a", 0, 0.3515, 0.9929], ["Ni", "4a", 0, 0.4475, 0.8203], ["Ge", "4a", 0, 0.113, 0.2982], ["Ge", "4a", 0, 0.2542, 0.985], ["Ge", "4a", 0, 0.4481, 0.1914]], "relaxed_in": "r²SCAN", "starting_structure": "a calculated one from the Alexandria database"}, "values": {"mean_charges_e": {"Y": 1.69, "Ni": -0.37, "Ge": -0.52}, "charges_of_unlike_sites_e": {"Y1": 1.64, "Y2": 1.74, "Ni1": -0.53, "Ni2": -0.28, "Ni3": -0.26, "Ni4": -0.13, "Ni5": -0.62, "Ge1": -0.52, "Ge2": -0.25, "Ge3": -0.78}, "mean_basin_volumes_Å3": {"Y": 15.0, "Ni": 13.9, "Ge": 17.7}}, "ground_state": {"method": "r²SCAN", "program": "our DFT code", "energy_above_hull_meV_per_atom": 48, "magnetic_order": "none"}, "run_times": {"this_property": ["Our DFT code, r²SCAN single point with Bader charges (20 atoms, 360 k-points): 88 s on 16 vCPUs (AMD EPYC)."]}}